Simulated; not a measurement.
{"film": "amorphous In–Zn oxide (In:Zn = 5:1)", "defect": "an oxygen vacancy", "method": "Plane-wave PAW DFT in VASP 6.6.1, with the potentials In_d, Ga_d_GW, Zn, O and H, at 450 eV, in a periodic amorphous cell of about 72 metal atoms, made self-consistent at the one k-point (¼, ¼, ¼). Each run begins with a rough one in PBEsol, which in a charged cell gives a BRMIX warning, as it starts from neutral atoms. Every run is a single point at a structure that r²SCAN relaxed in our DFT code, in a cell that a learned potential had quenched. A defect's structure is a minimum from a search about one site. It needn't be the lowest there, nor its charge the stable one. The cell has one defect for about 100 O, and a uniform background cancels any charge. Its O are matched to the perfect film's by the least movement, which also names any vacant site, and a distance from the defect is from the nearest of that site and its H. r²SCAN and LAK are meta-GGAs, and HSE06 is a screened hybrid. A quadrupole coupling, as NMR sees it, is C_Q = eQV_zz/h, where V_zz is the largest principal value in size of the electric field gradient at the nucleus, with the atoms at rest and no spin. η is that tensor's asymmetry, from 0 to 1, and near 1 the sign of C_Q means little. Q is 2.85783 for ²H, −25.58 for ¹⁷O, 772 for ¹¹⁵In, 107 for ⁷¹Ga and 122 for ⁶⁷Zn, in mb (Pyykkö, Mol. Phys. 116, 1328, 2018), the last good to 8%. The cores are frozen, so their polarisation is left out. The atoms described are any H, any hydroxyl's O, the nearest metal to any H on metal and, where electrons are trapped, the nearby metal or pair of metals whose spheres gain most s electrons in r²SCAN. Beside an H, those must also match the metals that hold the electrons in our DFT code. If that leaves no O or no metal, the most changed one is added, which is that within 4 Å whose 1s level the defect moves most, up or down. In, Ga and Zn count as bonded to O within 2.65, 2.35 and 2.5 Å, and to H within 2.45, 2.2 and 2.25, and H to O within 1.3.", "film's_making": "The film is modelled by 7 cubic, periodic and stoichiometric cells of 174 atoms, with no surface and no hydrogen of their own. A learned potential cooled each from a melt, at 30 K/ps from 1,900 to 700 K, at no pressure. Most compositions were cooled more slowly, but those like this one then tend to crystallise. 1 more of this film's cells was dropped for beginning to crystallise. r²SCAN relaxed the cells to zero pressure, though a cube keeps a shear stress of about 1 GPa, and aged them: it put a vacancy (neutral, and +2) or a proton at each O, or a hydride beside each metal atom, relaxed, undid that and relaxed again, and kept any form that was over 0.04 eV lower with no O–O or metal–metal bond. A wider search can still find lower ones. A sputtered or ALD film isn't made so, and its structure may differ.", "known_errors": "Against PySCF's r²SCAN with all electrons in 11 small molecules, the gradients at In, Ga and Zn were on average 10 to 12% too small with the usual potentials, and 2 to 4% with semicore ones, which free the next s and p shells. With either they were about 4% too small at O, and 3% too large at H. In four cells of amorphous InGaZnO₄, semicore potentials raised In's by 10%, Ga's by 9% and Zn's by 4%. No value here is corrected for that. In five defects' cells with the usual potentials, a cutoff of 600 eV or four k-points moved an element's in r²SCAN by under 1% on average. No larger cell was tried, and no second code has repeated a film.", "lab_check": "Against seven measured couplings of Zn, Ga and O in crystalline oxides and hydroxides, r²SCAN's median miss was 20%, which misses our bar of 15%, LAK's 20% and HSE06's 18%. r²SCAN's were 20 to 26% too small at three Ga, 43% at the one Zn, and up to 17% too large at three O. With semicore potentials, which we tried afterwards, its median miss was 18%. We found none at In or H, or in a film.", "series": "Quadrupole couplings: oxygen vacancies in amorphous In–Zn oxide (In:Zn = 5:1)", "cell": {"name": "cell 4, site 150", "atoms_with_no_defect": "In60 Zn12 O102", "side_Å": 13.25, "film's_density_g/cm³": 6.63}, "charge": "+2", "metals_about_the_vacant_site_in_the_perfect_film": "In3", "atoms_within_4_Å_of_the_defect_or_described_below,_by_their_numbers_in_this_cell,_xyz_in_Å": "the vacant site: 0.00 0.00 0.00; In 42: 1.55 -0.24 1.64; In 1: -2.20 -1.04 -0.65; O 111: -1.33 0.33 -2.18; O 166: -2.80 0.78 0.31; O 75: 1.72 -2.25 1.06; O 119: -1.08 -2.87 0.07; O 129: 1.31 1.74 2.27; O 154: 0.81 3.07 -0.15; In 51: 0.45 -0.23 -3.14; O 130: -0.02 -0.61 3.12; O 80: 3.12 0.65 0.47; O 168: 0.82 -2.14 -2.27; O 161: 1.96 1.02 -2.66; In 19: 0.90 -3.45 -0.51; In 2: -2.75 1.95 -1.46; Zn 65: -0.60 3.64 0.91; In 23: -0.29 1.46 3.60; O 149: -3.31 -1.90 0.90; In 27: 2.63 2.83 0.96", "about_this_form": ["A wider search in r²SCAN has since found a lower form at this site and charge.", "The film doesn't go back once this defect is undone, so its changes include a lasting rearrangement."], "nuclei": [{"nucleus": "¹⁷O of atom 130", "is": "the most changed O within 4 Å", "neighbours_(and_how_many_O_each_metal_has)": "In at 2.10 Å (5 O), In at 2.14 Å (5 O), In at 2.19 Å (5 O)", "from_the_defect_Å": 3.18, "in_the_perfect_film": "In at 2.19 Å (5 O), In at 2.22 Å (5 O), In at 2.23 Å (5 O), In at 2.44 Å (6 O)", "moved_from_there_Å": 0.56, "in_the_perfect_film_in_r²SCAN": {"C_Q_MHz": 2.56, "η": 0.7}, "C_Q_MHz": {"r²SCAN": -4.27, "LAK": -3.94, "HSE06": 4.55}, "η": {"r²SCAN": 0.99, "LAK": 0.94, "HSE06": 0.98}}, {"nucleus": "¹¹⁵In of atom 1", "is": "the most changed metal within 4 Å", "neighbours": "O at 2.09, 2.15, 2.21, 2.24, 2.26 and 2.45 Å; nearest metal In at 3.15 Å", "from_the_defect_Å": 2.52, "in_the_perfect_film": "O at 2.04, 2.05, 2.15, 2.17 and 2.23 Å; nearest metal Zn at 3.03 Å", "moved_from_there_Å": 1.63, "in_the_perfect_film_in_r²SCAN": {"C_Q_MHz": -327, "η": 0.96}, "C_Q_MHz": {"r²SCAN": 321, "LAK": 315, "HSE06": 339}, "η": {"r²SCAN": 0.16, "LAK": 0.16, "HSE06": 0.16}}], "other_atoms_within_4_Å": {"columns": "the atom (and its neighbours), its distance from the defect in Å, C_Q in MHz in the perfect film in r²SCAN, the same here in r²SCAN, LAK and HSE06, and η here in r²SCAN", "rows": ["In 42 (5 O, was 6 O) 2.26 190 296 292 320 0.61", "O 111 (In4) 2.58 -1.97 2.72 2.49 2.86 0.50", "O 166 (In3, was In4) 2.92 1.89 3.81 3.34 4.14 0.89", "O 75 (In3Zn) 3.02 2.15 3.05 2.84 3.27 0.93", "O 119 (In3Zn) 3.07 2.20 1.84 -1.79 1.95 0.82", "O 129 (In3) 3.15 5.36 5.09 4.72 5.37 0.36", "O 154 (In2Zn) 3.18 3.57 3.54 3.20 3.80 0.50", "In 51 (5 O, was 4 O) 3.18 -204 -252 -249 -269 0.53", "O 80 (In4) 3.22 -1.60 2.01 1.90 2.09 0.66", "O 168 (In3Zn) 3.23 -2.13 2.28 2.04 2.48 0.69", "O 161 (In3) 3.46 4.25 -4.08 -3.70 -4.33 0.80", "In 19 (6 O) 3.60 204 138 137 144 0.65", "In 2 (6 O) 3.67 147 -276 -274 -294 0.71", "Zn 65 (4 O) 3.80 -25.8 -25.7 -25.9 -26.8 0.78", "In 23 (5 O) 3.89 231 198 195 208 0.28", "O 149 (In3Zn) 3.92 4.34 2.97 2.63 3.17 0.15", "In 27 (6 O) 3.98 -71 64 63 68 0.94"]}, "run_times": ["r²SCAN ground state, with core levels and field gradients, in VASP, 2 runs (173 to 174 atoms): 553 to 573 s each on 16 vCPUs (AMD EPYC, Intel Xeon).", "LAK ground state, with core levels and field gradients, in VASP (173 atoms): 647 s on 16 vCPUs (Intel Xeon).", "HSE06 ground state, with core levels and field gradients, in VASP (173 atoms): 3,659 s on 16 vCPUs (AMD EPYC)."]}